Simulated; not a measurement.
{"formula": "Sr6ScGa(BO3)6", "space_group": "R-3", "property": "infrared spectrum", "method": {"name": "r²SCAN, from the harmonic vibrations at Γ and the Born charges", "program": "dft", "known_error": "In our tests of r²SCAN on 200 measured infrared and Raman lines of 41 crystals, half of the frequencies were within 1.6% and nine in ten within 7%, soft ones worst, but no intensity was compared with a measurement."}, "notes": ["By symmetry, the optical modes are 15Ag + 15Eg, seen in Raman spectra alone; and 16Au + 16Eu, seen in infrared spectra alone.", "Only a few kinds of bond are examined in naming a mode's motion, so it may also stretch others.", "The lines are at their harmonic, transverse frequencies. Stability away from Γ wasn't calculated. Intensities are areas, averaged over directions and for a mole of the formula as it's written. A relative one has the largest as 100, and is null where symmetry forbids the line. Brackets give the direction of the field that is absorbed. Only the main shares of the kinetic energy are given.", "The remaining notes are on the crystal's structure and ground state.", "The gap in r²SCAN is typically 20 to 30% too narrow, by our tests."], "structure": {"cell": {"a": 12.069, "c": 9.051}, "sites": [["Sr", "18f", 0.0404, 0.4721, 0.3053], ["Sc", "3a", 0, 0, 0], ["Ga", "3b", 0, 0, 0.5], ["B", "18f", 0.0559, 0.1883, 0.2367], ["O", "18f", 0.0091, 0.264, 0.188], ["O", "18f", 0.0292, 0.8766, 0.1428], ["O", "18f", 0.0463, 0.157, 0.3853]], "relaxed_in": "r²SCAN", "starting_structure": "a calculated one from the Materials Cloud three-dimensional crystals database, as copied in the data set Massive Atomic Diversity"}, "values": {"infrared_active_lines": 32, "strongest_line_cm-1": 1208, "its_intensity_km_per_mol": 6854, "total_intensity_km_per_mol": 24157, "highest_polar_longitudinal_frequency_cm-1": 1346, "lines": [{"frequency_cm-1": 103, "symmetry": "Ag", "relative_intensity": null, "raman_active": true, "kinetic_energy": "Sr 95%"}, {"frequency_cm-1": 108, "symmetry": "Au (∥ c)", "relative_intensity": 0, "raman_active": false, "kinetic_energy": "Sr 90%"}, {"frequency_cm-1": 108, "symmetry": "Eg", "relative_intensity": null, "raman_active": true, "kinetic_energy": "Sr 96%"}, {"frequency_cm-1": 111, "symmetry": "Eu (⊥ c)", "relative_intensity": 2, "raman_active": false, "kinetic_energy": "Sr 89%"}, {"frequency_cm-1": 122, "symmetry": "Ag", "relative_intensity": null, "raman_active": true, "kinetic_energy": "Sr 86%"}, {"frequency_cm-1": 132, "symmetry": "Eu (⊥ c)", "relative_intensity": 3, "raman_active": false, "kinetic_energy": "Sr 77%"}, {"frequency_cm-1": 137, "symmetry": "Eg", "relative_intensity": null, "raman_active": true, "kinetic_energy": "Sr 92%"}, {"frequency_cm-1": 141, "symmetry": "Au (∥ c)", "relative_intensity": 4, "raman_active": false, "kinetic_energy": "Sr 46%, O 34%"}, {"frequency_cm-1": 155, "symmetry": "Ag", "relative_intensity": null, "raman_active": true, "kinetic_energy": "Sr 89%"}, {"frequency_cm-1": 158, "symmetry": "Au (∥ c)", "relative_intensity": 0, "raman_active": false, "kinetic_energy": "Sr 66%, Ga 23%"}, {"frequency_cm-1": 162, "symmetry": "Ag", "relative_intensity": null, "raman_active": true, "kinetic_energy": "O 81%"}, {"frequency_cm-1": 168, "symmetry": "Eu (⊥ c)", "relative_intensity": 1, "raman_active": false, "kinetic_energy": "O 50%, Ga 25%"}, {"frequency_cm-1": 173, "symmetry": "Eg", "relative_intensity": null, "raman_active": true, "kinetic_energy": "Sr 92%"}, {"frequency_cm-1": 190, "symmetry": "Au (∥ c)", "relative_intensity": 0, "raman_active": false, "kinetic_energy": "O 70%"}, {"frequency_cm-1": 197, "symmetry": "Eu (⊥ c)", "relative_intensity": 24, "raman_active": false, "kinetic_energy": "Sr 46%, O 42%"}, {"frequency_cm-1": 207, "symmetry": "Eg", "relative_intensity": null, "raman_active": true, "kinetic_energy": "O 83%", "motion": "shifts BO₃ groups"}, {"frequency_cm-1": 211, "symmetry": "Ag", "relative_intensity": null, "raman_active": true, "kinetic_energy": "O 85%"}, {"frequency_cm-1": 221, "symmetry": "Eg", "relative_intensity": null, "raman_active": true, "kinetic_energy": "O 87%"}, {"frequency_cm-1": 223, "symmetry": "Eu (⊥ c)", "relative_intensity": 7, "raman_active": false, "kinetic_energy": "O 64%"}, {"frequency_cm-1": 232, "symmetry": "Au (∥ c)", "relative_intensity": 1, "raman_active": false, "kinetic_energy": "O 32%, Ga 32%, Sr 24%"}, {"frequency_cm-1": 238, "symmetry": "Eu (⊥ c)", "relative_intensity": 3, "raman_active": false, "kinetic_energy": "O 72%, Sc 16%"}, {"frequency_cm-1": 242, "symmetry": "Au (∥ c)", "relative_intensity": 4, "raman_active": false, "kinetic_energy": "O 82%"}, {"frequency_cm-1": 244, "symmetry": "Eg", "relative_intensity": null, "raman_active": true, "kinetic_energy": "O 87%"}, {"frequency_cm-1": 250, "symmetry": "Ag", "relative_intensity": null, "raman_active": true, "kinetic_energy": "O 86%"}, {"frequency_cm-1": 250, "symmetry": "Eu (⊥ c)", "relative_intensity": 7, "raman_active": false, "kinetic_energy": "O 78%", "motion": "turns BO₃ groups"}, {"frequency_cm-1": 266, "symmetry": "Eg", "relative_intensity": null, "raman_active": true, "kinetic_energy": "O 88%"}, {"frequency_cm-1": 275, "symmetry": "Au (∥ c)", "relative_intensity": 14, "raman_active": false, "kinetic_energy": "O 68%, Ga 19%"}, {"frequency_cm-1": 296, "symmetry": "Ag", "relative_intensity": null, "raman_active": true, "kinetic_energy": "O 83%", "motion": "shifts BO₃ groups"}, {"frequency_cm-1": 304, "symmetry": "Eu (⊥ c)", "relative_intensity": 3, "raman_active": false, "kinetic_energy": "O 64%, Ga 16%", "motion": "shifts BO₃ groups"}, {"frequency_cm-1": 308, "symmetry": "Au (∥ c)", "relative_intensity": 16, "raman_active": false, "kinetic_energy": "O 58%, Sc 36%"}, {"frequency_cm-1": 309, "symmetry": "Eg", "relative_intensity": null, "raman_active": true, "kinetic_energy": "O 86%", "motion": "shifts BO₃ groups"}, {"frequency_cm-1": 335, "symmetry": "Eg", "relative_intensity": null, "raman_active": true, "kinetic_energy": "O 95%", "motion": "turns BO₃ groups"}, {"frequency_cm-1": 342, "symmetry": "Eu (⊥ c)", "relative_intensity": 1, "raman_active": false, "kinetic_energy": "O 74%", "motion": "turns BO₃ groups"}, {"frequency_cm-1": 349, "symmetry": "Ag", "relative_intensity": null, "raman_active": true, "kinetic_energy": "O 89%"}, {"frequency_cm-1": 355, "symmetry": "Au (∥ c)", "relative_intensity": 0, "raman_active": false, "kinetic_energy": "O 77%"}, {"frequency_cm-1": 356, "symmetry": "Eu (⊥ c)", "relative_intensity": 18, "raman_active": false, "kinetic_energy": "O 57%, Sc 26%"}, {"frequency_cm-1": 385, "symmetry": "Au (∥ c)", "relative_intensity": 4, "raman_active": false, "kinetic_energy": "O 83%", "motion": "turns BO₃ groups"}, {"frequency_cm-1": 446, "symmetry": "Ag", "relative_intensity": null, "raman_active": true, "kinetic_energy": "O 89%", "motion": "turns BO₃ groups"}, {"frequency_cm-1": 580, "symmetry": "Eg", "relative_intensity": null, "raman_active": true, "kinetic_energy": "O 91%", "motion": "bends BO₃ groups"}, {"frequency_cm-1": 583, "symmetry": "Eu (⊥ c)", "relative_intensity": 2, "raman_active": false, "kinetic_energy": "O 90%", "motion": "bends BO₃ groups"}, {"frequency_cm-1": 585, "symmetry": "Au (∥ c)", "relative_intensity": 0, "raman_active": false, "kinetic_energy": "O 90%", "motion": "bends BO₃ groups"}, {"frequency_cm-1": 594, "symmetry": "Ag", "relative_intensity": null, "raman_active": true, "kinetic_energy": "O 92%", "motion": "bends BO₃ groups"}, {"frequency_cm-1": 605, "symmetry": "Au (∥ c)", "relative_intensity": 0, "raman_active": false, "kinetic_energy": "O 91%", "motion": "bends BO₃ groups"}, {"frequency_cm-1": 609, "symmetry": "Eg", "relative_intensity": null, "raman_active": true, "kinetic_energy": "O 91%", "motion": "bends BO₃ groups"}, {"frequency_cm-1": 612, "symmetry": "Ag", "relative_intensity": null, "raman_active": true, "kinetic_energy": "O 87%", "motion": "bends BO₃ groups"}, {"frequency_cm-1": 621, "symmetry": "Eu (⊥ c)", "relative_intensity": 0, "raman_active": false, "kinetic_energy": "O 89%", "motion": "bends BO₃ groups"}, {"frequency_cm-1": 745, "symmetry": "Eu (⊥ c)", "relative_intensity": 23, "raman_active": false, "kinetic_energy": "B 78%, O 22%", "motion": "bends BO₃ groups"}, {"frequency_cm-1": 749, "symmetry": "Au (∥ c)", "relative_intensity": 2, "raman_active": false, "kinetic_energy": "B 77%, O 23%", "motion": "bends BO₃ groups"}, {"frequency_cm-1": 759, "symmetry": "Eg", "relative_intensity": null, "raman_active": true, "kinetic_energy": "B 76%, O 24%", "motion": "bends BO₃ groups"}, {"frequency_cm-1": 765, "symmetry": "Ag", "relative_intensity": null, "raman_active": true, "kinetic_energy": "B 74%, O 26%", "motion": "bends BO₃ groups"}, {"frequency_cm-1": 926, "symmetry": "Au (∥ c)", "relative_intensity": 0, "raman_active": false, "kinetic_energy": "O 98%", "motion": "stretches B–O symmetrically"}, {"frequency_cm-1": 930, "symmetry": "Eg", "relative_intensity": null, "raman_active": true, "kinetic_energy": "O 99%", "motion": "stretches B–O symmetrically"}, {"frequency_cm-1": 937, "symmetry": "Eu (⊥ c)", "relative_intensity": 0, "raman_active": false, "kinetic_energy": "O 99%", "motion": "stretches B–O symmetrically"}, {"frequency_cm-1": 945, "symmetry": "Ag", "relative_intensity": null, "raman_active": true, "kinetic_energy": "O 99%", "motion": "stretches B–O symmetrically"}, {"frequency_cm-1": 1197, "symmetry": "Eg", "relative_intensity": null, "raman_active": true, "kinetic_energy": "B 76%, O 24%", "motion": "stretches B–O antisymmetrically"}, {"frequency_cm-1": 1208, "symmetry": "Au (∥ c)", "relative_intensity": 100, "raman_active": false, "kinetic_energy": "B 77%, O 23%", "motion": "stretches B–O antisymmetrically"}, {"frequency_cm-1": 1232, "symmetry": "Eu (⊥ c)", "relative_intensity": 36, "raman_active": false, "kinetic_energy": "B 74%, O 26%", "motion": "stretches B–O antisymmetrically"}, {"frequency_cm-1": 1284, "symmetry": "Eg", "relative_intensity": null, "raman_active": true, "kinetic_energy": "B 73%, O 27%", "motion": "stretches B–O antisymmetrically"}, {"frequency_cm-1": 1290, "symmetry": "Eu (⊥ c)", "relative_intensity": 71, "raman_active": false, "kinetic_energy": "B 73%, O 27%", "motion": "stretches B–O antisymmetrically"}, {"frequency_cm-1": 1296, "symmetry": "Ag", "relative_intensity": null, "raman_active": true, "kinetic_energy": "B 73%, O 27%", "motion": "stretches B–O antisymmetrically"}, {"frequency_cm-1": 1303, "symmetry": "Au (∥ c)", "relative_intensity": 4, "raman_active": false, "kinetic_energy": "B 73%, O 27%", "motion": "stretches B–O antisymmetrically"}, {"frequency_cm-1": 1320, "symmetry": "Ag", "relative_intensity": null, "raman_active": true, "kinetic_energy": "B 69%, O 31%", "motion": "stretches B–O antisymmetrically"}]}, "ground_state": {"method": "r²SCAN", "program": "dft", "energy_above_hull_meV_per_atom": 0, "magnetic_order": "none"}, "notes_on_the_results": {"notes": ["The Born charges, as means over directions and each element's atoms, are 2.52 for Sr, 3.70 for Sc, 3.30 for Ga, 2.07 for B and −1.92 for O. A line's dipole needn't follow from the mean Born charges, since their principal values run from 0.74 to 2.77 for B and from −2.77 to −1.40 for O."]}, "run_times": {"this_property": ["r²SCAN DFPT Γ-point phonons, permittivity and Born charges with their ground state (32 atoms, 3×3×3 k-mesh, further k-points of its own for the field's response): 61 s on 16 vCPUs (AMD EPYC)."]}}